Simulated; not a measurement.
{"formula": "ZnUSbO6", "space_group": "P-31c", "property": "orbital make-up of the electronic states", "method": {"name": "r²SCAN+U (U = 1 eV on uranium), with Löwdin's projections of the states", "program": "dft", "known_error": "We haven't tested it with a U on an f shell, and without a U another choice of orbitals often changes a share by 10 to 60% of itself, and typically moves a centre by 0.1 eV, or by 0.3 for an early metal's d and 0.7 for a metal's p."}, "notes": ["The DFT code projects the states on free atoms' orbitals, made orthogonal by Löwdin's method, and our own script averages over energy, so counts and shares are approximate.", "A shell's centre is the mean energy of the middle 80% of its filled states, over all its element's atoms, and its marks are the means around their 10% and 90% points. Its count includes its share of the bonds, so a formally empty shell has one too.", "What a shell has below the lowest energy that is counted, as in the 2s bands of N, O and F, is left out, so its count can be short.", "In our tests against measurement (in arXiv:1505.05245 and arXiv:2007.11150), r²SCAN put the d states of Zn and Cd 1.6 to 3.2 eV too high.", "Energies are from the valence-band top, and states are counted down to −12 eV, or −17 for Zn 3d and Sb 5s. A shell may have gaps between its marks, so its centre is a mean and needn't be a level. Weight in a distant band can pull a mark far out, and the centre too.", "The U lowers the filled states of the shell that it acts on and raises the empty ones, so these figures depend on its size.", "In reality the 5f states of U are much changed by spin–orbit coupling and by correlation, which are left out, so their figures are only a rough guide.", "The shares of the highest filled and the lowest empty state are means over any states that are degenerate with them. Those within 0.3 eV can differ, since a flatter band nearby can outweigh that state.", "The rest of the states lies in shells that aren't named, such as most elements' outer s, or in no orbital, as between the atoms. Most metals' empty p shells aren't projected on, so their neighbours' counts and shares take in part of that weight.", "The d shell of U is wide enough to take in part of the neighbours' states, so its weight in the filled states can be too high.", "These states are calculated without spin–orbit coupling, which would split Sb 5p.", "The remaining notes are on the crystal's structure and ground state.", "The ground state's moments on uranium are the spins alone, without the orbital moments that spin–orbit coupling brings. The real moments on uranium, and their order, may be quite different, or they may vanish.", "In our tests on UO₂, CeO₂ and CeF₃, the gap in r²SCAN+U was about 1 to 3 eV too narrow (against the measured gaps in Chen and Kaltsoyannis, J. Phys. Chem. C 126, 11426, 2022; Lukens et al., Chemical Science, 2023; and Itoh et al., Journal of Luminescence, 2009).", "With spin–orbit coupling a gap in r²SCAN+U is usually too narrow, so it needn't be nearer the real one than the gap without.", "r²SCAN+U can choose the wrong magnetic order, or give one to a crystal that really has none."], "caution": "The crystal's structure or ground state is in some doubt; see the notes after the results.", "values": {"filled_shells": {"Zn 3d": {"electrons_per_atom": 9.9, "centre_eV": -4.6, "lower_mark_eV": -5.6, "upper_mark_eV": -2.3}, "U 6d": {"electrons_per_atom": 1.5, "centre_eV": -3.87, "lower_mark_eV": -6.2, "upper_mark_eV": -1.7}, "U 5f": {"electrons_per_atom": 2.5, "centre_eV": -1.32, "lower_mark_eV": -4.0, "upper_mark_eV": 0.0}, "Sb 5s": {"electrons_per_atom": 0.7, "centre_eV": -8.35, "lower_mark_eV": -13.1, "upper_mark_eV": -7.2}, "Sb 5p": {"electrons_per_atom": 1.0, "centre_eV": -5.16, "lower_mark_eV": -6.1, "upper_mark_eV": -3.3}, "O 2p": {"electrons_per_atom": 4.9, "centre_eV": -2.87, "lower_mark_eV": -5.7, "upper_mark_eV": -1.0}}, "shares_within_0.3_eV_of_the_valence_band_top_percent": {"U 5f": 97, "O 2p": 2, "the rest": 1}, "shares_within_0.3_eV_of_the_conduction_band_bottom_percent": {"U 5f": 80, "Sb 5s": 7, "O 2p": 6, "U 6d": 1, "the rest": 6}, "shares_of_the_highest_filled_state_percent": {"U 5f": 95, "O 2p": 4, "the rest": 1}, "shares_of_the_lowest_empty_state_percent": {"U 5f": 82, "Sb 5s": 9, "O 2p": 4, "the rest": 5}}, "structure": {"cell": {"a": 5.191, "c": 9.507}, "sites": [["Zn", "2c", "1/3", "2/3", 0.25], ["U", "2b", 0, 0, 0], ["Sb", "2d", "2/3", "1/3", 0.25], ["O", "12i", 0.0168, 0.3495, 0.6331]], "relaxed_in": "r²SCAN+U (U = 1 eV on uranium)", "starting_structure": "a calculated one from the Alexandria database"}, "ground_state": {"method": "r²SCAN+U", "program": "dft", "energy_above_hull_meV_per_atom": 13, "magnetic_order": "antiferromagnetic"}, "notes_on_the_results": {"notes": ["The remaining notes are on the crystal's structure and ground state.", "The electrons with a U may settle in several states, and this is the lowest that a search found in this cell."]}, "run_times": {"this_property": ["r²SCAN+U single point with density of states (18 atoms, 108 k-points, 1,014-point k-mesh for the density of states, spin-polarised): 99 s on 16 vCPUs (Intel Xeon)."]}}